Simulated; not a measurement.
{"formula": "CuIn0.75Ga0.25Se2", "space_group": "I-42d", "property": "random alloy", "of": {"alloy": "CuIn1-xGaxSe2", "x": 0.25}, "method": {"name": "r²SCAN on a special quasirandom cell of 96 atoms, at 0 K and without the entropy of mixing; the gap is HSE06's without spin–orbit coupling, self-consistent on one k-point, plus what a dense mesh adds in the end members, and with degenerate band edges averaged", "program": "The DFT code, and icet 4.0 for the arrangement", "known_error": "In our tests on 14 alloys of tetrahedral semiconductors, the gap (with spin–orbit coupling, where that was calculated) was on average 0.2 eV narrower than the measured one (mostly at low temperature); outside the nitrides the bowing was on average 0.1 eV off, and usually too small; and six alloys' interaction parameters lay on average 0.03 eV from those fitted to phase diagrams, usually above."}, "notes": ["The gap with spin–orbit coupling is HSE06's, less the 0.04 eV that the coupling takes from the end members' gaps in r²SCAN, in proportion.", "The distances are means over each shared site's 4 nearest atoms.", "Our list of phases has no other structure of this formula, so none was compared."], "values": {"band_gap_eV": 0.9, "band_gap_with_spin_orbit_eV": 0.86, "gap_type": "direct", "valence_top_at": "Γ", "conduction_bottom_at": "Γ", "bowing_at_this_x_eV": 0.03, "end_members_gaps_in_this_structure_eV": {"CuInSe2": 0.75, "CuGaSe2": 1.35}, "mixing_energy_meV_per_atom": 3.7, "interaction_parameter_eV_per_shared_site": 0.08, "formation_energy_eV_per_atom": -0.559, "density_g_per_cm3": 5.66, "volume_Å3_per_atom": 23.85, "volume_above_vegards_law_percent": 0.0, "mean_nearest_neighbour_distances_Å": {"In–Se": 2.61, "Ga–Se": 2.45}}, "measured": ["Measured on undoped CuGa0.25In0.75Se2 (alloy, chalcopyrite, I-42d): band gap 1.13 eV."], "structure": {"cell": {"a": 5.75, "c": 11.542}, "sites": [["Cu", "4a", 0, 0, 0], [{"In": 0.75, "Ga": 0.25}, "4b", 0, 0, 0.5], ["Se", "8d", 0.2268, 0.25, 0.125]], "relaxed_in": "r²SCAN", "starting_structure": "one between the relaxed CuInSe2 and CuGaSe2, both begun in the structure of CuInSe2, which is a measured one from the Crystallography Open Database"}, "ground_state": {"method": "r²SCAN", "program": "dft", "energy_above_hull_meV_per_atom": 4}, "notes_on_the_results": {"notes": ["The structure is the supercell's average, in CuInSe2's symmetry, and the atoms lie up to 0.18 Å from its sites. A learned potential took the relaxation's first steps, and DFT finished it.", "The formation energy is relative to fcc Cu, α-Ga, tetragonal In and trigonal Se."]}, "run_times": {"this_property": ["r²SCAN single point, 10 runs (8 atoms): from 11 s (96 k-points) to 2.1 min (200 k-points, spin-polarised, light settings) on 4 vCPUs (Intel Xeon), summing to 4.9 min.", "r²SCAN relaxation, 2 runs (8 atoms, 4 steps): 45 s (200 k-points) and 45 s (5×5×5 k-mesh) on 4 vCPUs (Intel Xeon).", "r²SCAN relaxation (96 atoms, 2×2×2 k-mesh, 3 steps): 15 min on 16 vCPUs (AMD EPYC).", "r²SCAN single point with band energies, 6 runs (8 atoms): from 7 s (12 k-points, bands at 1 k-point) to 34 s (245 k-points, bands at 105 k-points) on 4 vCPUs, summing to 1.8 min.", "r²SCAN single point with band energies, 2 runs: 39 s (8 atoms, 245 k-points, bands at 336 k-points) and 74 s (96 atoms, 1 k-point, bands at 1 k-point) on 16 vCPUs.", "The learned potential PET-MAD, relaxations of the shaken end members, with the choice of their supercell (96 atoms): 31 s on 4 vCPUs (Intel Xeon).", "HSE06 single point with band energies, 4 runs (8 atoms, bands at 1 k-point): from 34 s (12 k-points) to 93 s (5×5×5 k-mesh) on 16 vCPUs, summing to 3.9 min.", "icet and the learned potential PET-MAD, search for a special quasirandom structure, and its relaxation to start DFT from (96 atoms): 30 s on 4 vCPUs (Intel Xeon).", "r²SCAN+SOC single point with band energies, 2 runs (8 atoms, 12 k-points, bands at 1 k-point): 42 to 52 s each on 4 vCPUs (Intel Xeon).", "HSE06 single point with unfolded bands (96 atoms, 1 k-point, bands at 1 k-point): 13 min on 32 vCPUs (AMD EPYC).", "Together these used 13 vCPU-hours.", "Its runs, timed or not, include those on its pure end members."]}}